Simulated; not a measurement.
{"material": "amorphous SiO₂/largely crystalline HfO₂ with an oxide layer of 50% Gd and 50% Sm, at 3.6×10¹⁴ cations/cm²", "family": "thinner and thicker dipole layers between amorphous silica and largely crystalline hafnia", "design": {"dopant": "Sm", "codopant": "Gd", "share": 50, "cations": 4}, "added_cations_1e14_per_cm2": {"Gd": 1.81, "Sm": 1.81}, "method": "Learned potentials made this structure. NEP89 quenched the two films, and PET-MAD relaxed them, and then, with every mass set to 25 u, melted the middle of the stack at 5000 K, held it at 3200 K for 4.5 ps, cooled it to 1400 K in 9 ps and then to 100 K, and relaxed it. r²SCAN in VASP at 420 eV (PAW, Γ point, dipole correction) then relaxed it for up to 12 steps, towards 0.12 eV/Å. Atoms tagged 0 stayed where the potentials put them, and those tagged 2 moved as one body. A threshold shift is the vacuum step of a blank, which is the same stack with a layer of HfO₂, less this stack's. The learned potential is poor for open 4f shells, so it melted Y in place of Gd, and only the DFT relaxation tells the two apart. There Gd is trivalent, with its 4f electrons held in the core, so their levels are left out of the gap. The learned potential is poor for open 4f shells, so it melted Y in place of Sm, and only the DFT relaxation tells the two apart. There Sm is trivalent, with its 4f electrons held in the core, so their levels are left out of the gap. Our DFT code has no PAW file of Eu, Gd or Yb with 4f in the core, so VASP calculated these cells. The undoped ones are our DFT code's. The blank's layer has as many cations as this one. What HSE06 adds to the blank is taken from a blank with eight. No cell was tested for whether bonds still join the silica to the hafnia.", "check_against_measurements": "At this dose the method failed its check. With La, Al and Y, mean shifts from the blank were 0.165 V off, where predicting no shift gives 0.166, though the three came out in the measured order. From the stack with no layer, which wasn't the check's zero, they were 0.05 V off. The measured values were interpolated or scaled from other doses, and the other elements and quantities are unchecked at this one. Measured with Gd alone, in other stacks: about −0.35 V from a cap of unknown dose, though +0.11 V without the gate's silicon overlayer (Caraveo-Frescas et al., Applied Physics Letters, 2012). No measured shift was compared for Sm.", "limits": "There is no silicon channel, gate metal or fixed charge, and the layer was put at the interface by hand. The potentials have no explicit long-range electrostatics. PET-MAD's energies favour large dipoles more than r²SCAN's do, so it probably exaggerates differences between layers. The slab's free faces can set its gap. The melt's height is fixed by an assumed volume for each oxide, which the added thickness mostly repeats.", "note": "This is one small glass. Its step scatters from glass to glass by 0.6 to 1.2 V, depending on the layer, so only the mean of many is a prediction. A state's shares are of its weight inside VASP's PAW spheres, and another division would give other shares.", "caution": "Some of these results are doubtful; see the notes after them.", "zero_of_the_shifts": "The blank only adds HfO₂ to HfO₂, which should shift nothing, yet its vacuum step lies 0.21 ± 0.05 V from that of the stack with no layer, for an unknown cause. So the zero of these shifts is unsure by about that much, and those from the blank were mostly more negative than the measured ones.", "threshold_shift_of_all_cells_V": {"mean": -0.301, "standard_error": 0.076, "cells": 128, "mean_from_the_stack_with_no_layer": -0.088}, "r2SCAN": {"vacuum_step_hafnia_less_silica_eV": 0.287, "slab_gap_eV": 3.908, "highest_filled_state_shares": {"O": 0.95, "Si": 0.0, "Hf": 0.05, "Gd": 0.0, "Sm": 0.0}, "lowest_empty_state_shares": {"O": 0.53, "Si": 0.41, "Hf": 0.01, "Gd": 0.03, "Sm": 0.02}, "threshold_shift_V": -1.51, "largest_force_left_eV_per_angstrom": 0.917, "dopants": {"Gd": {"effective_coordination_number": 5.68, "oxygen_bond_angstrom": 2.308, "share_of_its_oxygens_on_Si": 0.25, "share_of_its_oxygens_on_Hf": 0.92}, "Sm": {"effective_coordination_number": 4.48, "oxygen_bond_angstrom": 2.294, "share_of_its_oxygens_on_Si": 0.88, "share_of_its_oxygens_on_Hf": 0.12}}, "Si_O_Si_bridges": 41, "oxygens_on_one_Si": 13, "O_O_bonds": 0}, "structure_from_the_learned_potentials": {"cell_angstrom": [10.5, 10.5, 28.0], "elements": "O O Si O Si O Si O O O O Si O Si O O Si O O O O O O Si O O O O Si O O O Si Si Si O O Si O O Si O Si O O Si Si O O Si O Si Si O Si Si O O O O O O O O O O O Si O O Si Si Hf O O Hf O Hf Hf O O O O O O Hf O Hf O O O O O Hf Hf O Hf Hf O O Hf Hf O O Hf Hf Hf O O Hf O Hf O O O O O O Hf Hf O O O Hf O Hf O O O O O O O O O O O O Hf O O O Hf Hf O Gd O O O Sm O O Sm Gd", "tags": "1110001100010010101011111100111101111010010011000101000010111001101101012222221122122222112122221221112112112121112222121212112111211111211211211111111111", "positions_angstrom": [[6.804, 9.728, 14.091], [5.696, 5.203, 10.016], [0.622, 7.885, 11.321], [10.055, 2.446, 9.013], [4.059, 4.326, 6.063], [10.076, 6.903, 7.855], [4.718, 6.467, 10.367], [9.104, 0.49, 12.966], [9.13, 8.247, 5.976], [6.52, 6.773, 7.818], [8.006, 0.011, 5.908], [5.676, 9.315, 15.186], [5.602, 4.932, 5.997], [1.937, 6.441, 5.755], [1.129, 7.647, 9.791], [5.473, 0.71, 6.646], [6.895, 5.592, 13.868], [7.048, 4.171, 8.05], [7.294, 6.636, 12.64], [9.766, 10.467, 7.761], [8.903, 0.489, 10.253], [5.355, 7.844, 9.703], [3.491, 0.99, 10.55], [3.688, 1.94, 9.316], [6.965, 3.104, 10.756], [9.748, 7.054, 11.62], [3.003, 5.303, 5.217], [2.064, 6.485, 7.38], [9.214, 10.159, 11.584], [6.333, 9.341, 16.714], [0.944, 4.701, 9.146], [1.294, 3.799, 18.359], [3.913, 1.186, 6.49], [8.184, 7.449, 11.551], [6.239, 3.801, 9.452], [7.944, 5.568, 15.106], [1.697, 7.591, 12.381], [9.46, 9.825, 6.271], [7.341, 4.091, 13.216], [7.665, 1.368, 8.103], [1.809, 9.397, 6.013], [7.894, 7.456, 9.931], [6.841, 5.403, 6.995], [6.835, 9.361, 8.022], [8.089, 9.039, 11.835], [0.782, 3.177, 9.823], [6.793, 7.977, 8.877], [0.389, 10.054, 5.487], [3.007, 0.001, 5.78], [6.412, 3.042, 12.309], [3.948, 2.685, 5.771], [2.588, 4.815, 8.82], [1.074, 7.456, 8.216], [0.328, 6.162, 5.45], [9.141, 1.09, 8.777], [9.542, 6.713, 6.328], [3.028, 9.87, 13.355], [3.537, 4.511, 7.544], [5.078, 2.712, 9.071], [6.829, 1.668, 13.098], [3.29, 5.93, 9.708], [3.166, 1.264, 7.935], [1.465, 8.93, 7.575], [0.838, 2.564, 11.273], [4.508, 6.677, 11.903], [2.218, 7.992, 5.251], [0.243, 9.562, 11.438], [7.716, 0.533, 13.85], [8.254, 5.712, 6.215], [2.556, 3.181, 9.462], [6.946, 0.243, 7.152], [3.035, 0.356, 14.641], [9.949, 8.915, 22.346], [2.945, 2.418, 20.777], [8.194, 4.822, 22.772], [8.197, 1.007, 21.257], [9.943, 2.42, 20.774], [4.696, 1.007, 21.26], [4.799, 5.314, 17.271], [8.249, 1.332, 19.092], [2.945, 7.665, 20.76], [1.197, 10.059, 22.778], [4.797, 9.08, 18.936], [8.2, 10.064, 22.778], [9.947, 5.138, 20.958], [6.447, 8.916, 22.35], [6.445, 10.392, 20.968], [1.198, 6.253, 21.24], [6.664, 3.956, 16.876], [8.253, 3.905, 18.85], [4.693, 10.063, 22.783], [1.654, 0.13, 15.424], [9.952, 7.666, 20.758], [2.947, 3.671, 22.358], [6.446, 3.674, 22.353], [8.194, 2.378, 22.729], [2.973, 2.691, 18.69], [9.945, 3.672, 22.356], [9.948, 10.392, 20.962], [4.554, 0.108, 15.373], [4.626, 0.092, 17.589], [8.213, 5.466, 17.381], [4.698, 2.376, 22.734], [8.084, 9.111, 18.721], [6.427, 7.929, 18.668], [1.197, 1.006, 21.256], [9.988, 2.758, 18.617], [3.005, 1.357, 17.275], [1.197, 7.617, 22.716], [8.286, 0.152, 17.366], [1.197, 4.816, 22.774], [9.975, 7.974, 18.61], [1.21, 6.547, 19.003], [1.182, 9.059, 18.9], [6.447, 5.139, 20.952], [8.2, 7.623, 22.711], [6.442, 2.418, 20.773], [2.948, 5.136, 20.96], [2.928, 7.842, 18.634], [8.197, 6.256, 21.238], [6.451, 6.558, 17.181], [4.698, 4.82, 22.774], [8.168, 1.046, 15.31], [2.946, 8.914, 22.348], [2.962, 1.887, 13.974], [3.769, 3.869, 14.284], [1.192, 2.373, 22.73], [4.699, 6.514, 19.086], [4.717, 3.869, 18.716], [2.995, 9.317, 17.252], [6.449, 7.669, 20.759], [4.873, 3.353, 12.546], [3.659, 3.913, 16.295], [1.209, 1.347, 19.137], [9.623, 4.001, 16.68], [9.946, 9.403, 17.079], [4.7, 7.622, 22.711], [2.455, 5.237, 14.206], [6.507, 2.736, 18.668], [2.947, 10.39, 20.964], [8.2, 6.593, 19.113], [4.688, 1.357, 19.198], [4.697, 6.255, 21.239], [1.213, 0.016, 17.398], [9.882, 6.626, 17.088], [1.191, 5.379, 16.89], [5.364, 5.334, 14.405], [3.104, 6.473, 17.067], [4.926, 7.998, 14.859], [3.387, 7.223, 13.571], [9.975, 1.383, 17.21], [6.421, 1.272, 17.328], [2.045, 0.828, 12.052], [8.087, 3.268, 15.318]]}, "structure_after_r2SCAN": {"cell_angstrom": [10.5, 10.5, 28.0], "elements": "O O Si O Si O Si O O O O Si O Si O O Si O O O O O O Si O O O O Si O O O Si Si Si O O Si O O Si O Si O O Si Si O O Si O Si Si O Si Si O O O O O O O O O O O Si O O Si Si Hf O O Hf O Hf Hf O O O O O O Hf O Hf O O O O O Hf Hf O Hf Hf O O Hf Hf O O Hf Hf Hf O O Hf O Hf O O O O O O Hf Hf O O O Hf O Hf O O O O O O O O O O O O Hf O O O Hf Hf O Gd O O O Sm O O Sm Gd", "tags": "1110001100010010101011111100111101111010010011000101000010111001101101012222221122122222112122221221112112112121112222121212112111211111211211211111111111", "positions_angstrom": [[7.567, 10.079, 14.063], [5.739, 5.222, 9.998], [0.828, 8.13, 11.207], [10.055, 2.446, 9.013], [4.059, 4.326, 6.063], [10.076, 6.903, 7.855], [4.758, 6.439, 10.415], [9.662, 0.584, 12.77], [9.13, 8.247, 5.976], [6.52, 6.773, 7.818], [8.006, 0.011, 5.908], [6.329, 9.755, 15.039], [5.602, 4.932, 5.997], [1.937, 6.441, 5.755], [1.325, 7.592, 9.764], [5.473, 0.71, 6.646], [7.545, 5.806, 13.864], [7.048, 4.171, 8.05], [7.547, 6.684, 12.467], [9.766, 10.467, 7.761], [8.734, 0.58, 10.232], [5.413, 7.828, 9.783], [3.315, 0.982, 10.569], [3.674, 1.915, 9.362], [7.287, 3.328, 10.685], [10.026, 7.214, 11.58], [3.003, 5.303, 5.217], [2.064, 6.485, 7.38], [9.337, 10.246, 11.425], [6.94, 9.846, 16.564], [0.962, 4.714, 9.182], [2.182, 4.53, 18.251], [3.913, 1.186, 6.49], [8.435, 7.545, 11.444], [6.293, 3.812, 9.477], [8.802, 6.024, 14.849], [1.932, 8.411, 12.314], [9.46, 9.825, 6.271], [7.986, 4.275, 13.252], [7.665, 1.368, 8.103], [1.809, 9.397, 6.013], [8.019, 7.559, 9.857], [6.841, 5.403, 6.995], [6.835, 9.361, 8.022], [8.301, 9.109, 11.809], [0.796, 3.171, 9.837], [6.793, 7.977, 8.877], [0.389, 10.054, 5.487], [3.007, 0.001, 5.78], [6.972, 3.33, 12.307], [3.948, 2.685, 5.771], [2.608, 4.808, 8.839], [1.074, 7.456, 8.216], [0.328, 6.162, 5.45], [9.141, 1.09, 8.777], [9.542, 6.713, 6.328], [3.775, 10.401, 13.213], [3.537, 4.511, 7.544], [5.113, 2.675, 9.243], [7.379, 1.851, 12.835], [3.343, 5.897, 9.733], [3.166, 1.264, 7.935], [1.465, 8.93, 7.575], [0.877, 2.587, 11.3], [4.519, 6.619, 11.964], [2.218, 7.992, 5.251], [0.299, 9.707, 10.948], [8.348, 0.921, 13.726], [8.254, 5.712, 6.215], [2.556, 3.174, 9.43], [6.946, 0.243, 7.152], [3.814, 0.969, 14.449], [10.827, 9.693, 22.066], [3.823, 3.196, 20.497], [9.072, 5.6, 22.493], [9.075, 1.786, 20.978], [10.821, 3.198, 20.494], [5.574, 1.786, 20.981], [5.674, 6.02, 16.953], [9.138, 2.056, 18.842], [3.823, 8.443, 20.481], [2.075, 10.838, 22.498], [5.612, 9.808, 18.756], [9.078, 10.842, 22.499], [10.825, 5.916, 20.678], [7.325, 9.694, 22.07], [7.323, 11.17, 20.689], [2.076, 7.031, 20.961], [7.663, 4.529, 16.651], [9.145, 4.627, 18.643], [5.571, 10.841, 22.504], [2.341, 0.68, 15.104], [10.83, 8.444, 20.478], [3.825, 4.449, 22.079], [7.324, 4.452, 22.074], [9.072, 3.156, 22.45], [3.891, 3.449, 18.339], [10.823, 4.45, 22.076], [10.826, 11.17, 20.682], [5.327, 0.642, 15.139], [5.472, 0.76, 17.387], [9.105, 6.157, 17.168], [5.576, 3.154, 22.454], [8.907, 9.81, 18.428], [7.246, 8.615, 18.398], [2.075, 1.785, 20.976], [10.89, 3.51, 18.392], [3.844, 1.998, 16.995], [2.075, 8.395, 22.437], [9.144, 0.871, 17.164], [2.075, 5.594, 22.494], [10.828, 8.704, 18.35], [2.088, 7.311, 18.746], [2.054, 9.787, 18.639], [7.325, 5.917, 20.673], [9.078, 8.401, 22.432], [7.32, 3.196, 20.494], [3.826, 5.914, 20.68], [3.796, 8.546, 18.381], [9.075, 7.034, 20.959], [7.347, 7.189, 16.916], [5.576, 5.598, 22.495], [8.951, 1.549, 15.052], [3.824, 9.692, 22.069], [3.686, 2.522, 13.985], [4.362, 4.425, 14.27], [2.07, 3.151, 22.451], [5.587, 7.248, 18.794], [5.653, 4.604, 18.421], [3.827, 10.0, 16.983], [7.327, 8.447, 20.48], [5.516, 3.851, 12.633], [4.309, 4.515, 16.289], [2.005, 2.054, 18.812], [10.635, 4.802, 16.575], [10.816, 10.192, 16.884], [5.578, 8.4, 22.432], [2.988, 5.814, 14.321], [7.392, 3.424, 18.406], [3.825, 11.168, 20.685], [9.065, 7.33, 18.846], [5.551, 2.114, 18.907], [5.575, 7.033, 20.959], [2.095, 0.708, 17.171], [10.716, 7.394, 16.828], [2.077, 6.053, 16.658], [6.094, 5.674, 14.64], [4.033, 7.196, 16.796], [5.597, 8.448, 14.605], [3.758, 7.892, 13.544], [10.675, 2.257, 16.818], [7.284, 1.878, 17.09], [1.919, 0.662, 12.222], [9.289, 3.76, 15.256]]}, "notes_on_the_results": {"known_limit": "Where our DFT code holds a lanthanide's 4f shell in the core, it uses pslibrary's PAW files with an added f projector. That projector was set by agreement with VASP, so a repeat in VASP isn't wholly independent. "}, "run_times": ["melt and quench of 2 cells with the learned potential PET-MAD, 64 runs (154 atoms): 2,703 to 4,880 s each on 4 vCPUs (AMD EPYC).", "r²SCAN relaxation in VASP, 128 runs (154 atoms): 825 to 3,685 s each on 16 vCPUs (AMD EPYC, Intel Xeon).", "HSE06 single point in VASP, 4 runs (154 atoms): 1,452 to 1,565 s each on 16 vCPUs (AMD EPYC)."]}